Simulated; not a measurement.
{"fragment": "NH", "formula": "HN", "covered_by": "NH*, 10 in the cell, or 9.1 a nm²", "face": "Ir(211)", "about": "Part of a network of reactions for the thermal atomic layer deposition of Ir on itself. The slab was cut from the crystal at rev-vdW-DF2's lattice (a = 3.859 Å), and is 8.5 Å thick, with its lowest 50% of atoms held. It has (111) terraces three atoms wide, between (100) steps. In rev-vdW-DF2's tests of this slab with Cl, CO and an adatom, a finer k-mesh than the energies' moved an energy of adsorption by up to 0.008 eV (0.4%), a wider cell (where the site was the same) by 0.009 eV (0.5%), and more held layers by 0.02 eV (1.2%), where the percentages are of those energies' mean size.", "method": "Plane-wave PAW DFT in our DFT code. rev-vdW-DF2 made the structures and vibrations, from starts that learned potentials proposed, and r²SCAN+rVV10, optB88-vdW and RPBE are single points on those structures. optB88-vdW is close kin to rev-vdW-DF2, so their agreement shows little. RPBE has no dispersion, so it binds large fragments too weakly, to the slab and to each other. A star marks what is adsorbed. Energies are electronic, with no zero-point energy unless they say so. PET-MAD ran with D3 dispersion. The slab is Ir72, with its lowest 36 atoms held, in a cell of 1.09 nm² by 25 Å, with a dipole correction. Its k-mesh is 2×2 shifted for structures and 3×3 shifted for energies, which are extrapolated from a Gaussian smearing of 0.2 eV. Each energy had a search for lower electronic states. rev-vdW-DF2's also tested for a magnet, and the other methods have spin only where it found one. In a bond or a structure the slab's atoms are marked (s) and the layer's (l), and z is from the slab's highest atom under the layer alone. Atoms count as bonded within 1.22 times the sum of their covalent radii plus 0.1 Å, and hollows of different stacking aren't told apart. Wavenumbers are with the slab held still, so by the reduced mass the stretch of a bond to one of its atoms is too low, by up to about half where that atom is much the lighter. The layer is held still too, so the stretch of a heavy atom's bond to one of its light atoms can be several times too low. The layer's copies are spectators, and whatever the equation names is added to them. Every structure has that same count, which stay whole on the slab but are arranged anew, and its energy is taken against the layer alone, as its own search arranged it, which needn't be the lowest way. What is added can squeeze the spectators into the rest of a small cell, which can cost more than on a wide face at this coverage. Only a metal atom that is added, bare or in a complex, may bond to spectators, and not if one of its ligands is their like. Any other bond to one counts as another species, and so as another step. Whether such a layer would form, or last at a process's temperature, isn't tested here.", "the_layer_alone_in_rev-vdW-DF2": {"copies_by_their_bonds": {"N to 3 Ir": 5, "N to 2 Ir": 5}}, "known_errors": ["Against 9 binding energies of H, O and small molecules on Ru, Rh and Ir, derived from measurements, the mean absolute error was 0.33 eV (29% of the mean size) in rev-vdW-DF2, 0.49 (43%) in r²SCAN+rVV10, 0.33 (29%) in optB88-vdW and 0.29 (25%) in RPBE. In rev-vdW-DF2, all of them were too strong. RPBE's error is mostly that of NH₃ and two alkanes, which it binds too weakly or not at all. In rev-vdW-DF2, 7 differences between them of over 0.2 eV (0.61 on average) were 25% off, and 100% had the right sign. So rev-vdW-DF2 missed our pass mark (0.2 eV and 25%, with differences under 50% off and 85% right in sign). Trends between faces are barely tested. No measured case had a halogen, a precursor or a large ligand, or was on Mo or a compound.", "That check is of clean faces. Among spectators only two values were checked, water's binding among O on Ru and CO's barrier to burning among O on Rh (with 0.44 of a layer, against the measured 0.5), and the mean absolute error was 0.18 eV (20% of the mean size) in rev-vdW-DF2, 0.33 (37%) in r²SCAN+rVV10, 0.18 (21%) in optB88-vdW and 0.27 (30%) in RPBE. These are too few for a pass.", "A lower arrangement may exist. A fragment that is no step's reactant has seldom had such a start.", "Of 161 random states and tops on covered faces, a search twice as long from another seed found one lower by over 0.1 eV for 29 (18%), by 1.12 eV at most, and only a higher one for 25. It found one for 1 of the 2 that had none.", "In 14 random cases with no spin in the narrower cells, VASP's r²SCAN+rVV10 gave the saddles' heights over their two ends within 0.008 eV of this program's on average (1.0% of their mean size), and 0.04 eV at worst."], "search": "The learned potential PET-MAD relaxed 56 starts, and then 32 changes to the lowest. Some were set aside, as a spectator broke up (8 starts); it bonded to a spectator (1 start); two spectators came within bonding distance (1 start). Another learned potential relaxed the lowest again. DFT relaxed 5 of the proposed structures.", "reaction": "NH3(g) → NH* + H2(g)", "its_energy_eV": {"covered": {"rev-vdW-DF2": 0.79, "r²SCAN+rVV10": 0.78, "optB88-vdW": 0.79, "RPBE": 1.28, "range": "0.50 eV, 55% of their mean size (0.01 eV without RPBE)", "signs": "agree"}, "clean": {"rev-vdW-DF2": -0.43, "r²SCAN+rVV10": -0.44, "optB88-vdW": -0.43, "RPBE": -0.05}}, "rise_from_the_clean_face_eV": {"rev-vdW-DF2": 1.22, "r²SCAN+rVV10": 1.23, "optB88-vdW": 1.21, "RPBE": 1.33, "range": "0.12 eV, 10% of their mean size (0.02 eV without RPBE)", "signs": "agree"}, "in_rev-vdW-DF2": {"bonded": "N to 3 Ir", "bonded_on_the_clean_face": "N to 2 Ir", "bonds_to_the_slab_Å": {"N1–Ir(s)": [2.01, 2.01, 2.04]}, "own_bonds_Å": {"N1–H2": 1.03}, "bader_charge_e": -0.52, "bader_charges_e": {"N1": -0.9, "H2": 0.38}, "work_function_eV": {"the_layer_alone": 3.67, "with_it": 3.71}, "wavenumbers_cm-1": "428 469 590 811 831 3315", "to_the_nearest_spectators_Å": ["N1–N(l) 2.80", "N1–N(l) 3.15", "N1–N(l) 3.16"], "structure_Å": "N1 0.00 0.00 0.60; H2 -0.19 -0.32 1.56; Ir(s) -1.29 0.62 -0.81; Ir(s) 0.84 -1.12 -0.84; Ir(s) 1.31 1.45 0.02; N(l) 2.56 0.75 1.45; N(l) 1.23 -2.86 0.11; N(l) 0.81 2.99 1.20"}, "run_times": ["a search for a fragment's layers with the learned potential PET-MAD (120 atoms): 3,368 s on 16 vCPUs (AMD EPYC).", "anneals by molecular dynamics, and relaxations with a learned potential, and not DFT (92 atoms): 101 s on one shared H100.", "relaxations with a learned potential, and not DFT, 2 runs (92 to 94 atoms): 2 s each on one shared H100.", "rev-vdW-DF2 relaxation of a slab in our DFT code, 10 runs (92 to 94 atoms): 88 to 195 s each on 16 vCPUs (AMD EPYC).", "rev-vdW-DF2 single point on a slab in our DFT code, with a search for lower electronic states, 4 runs (92 to 94 atoms): 28 to 326 s each on 16 vCPUs (AMD EPYC).", "a search for a fragment's poses with the learned potential PET-MAD (74 atoms): 125 s on 16 vCPUs (AMD EPYC).", "a search for a fragment's poses among spectators with the learned potential PET-MAD (94 atoms): 311 s on 16 vCPUs (AMD EPYC).", "r²SCAN+rVV10 single point on a slab in our DFT code, with a search for lower electronic states, 2 runs (92 to 94 atoms): 278 to 448 s each on 16 vCPUs (AMD EPYC).", "optB88-vdW single point on a slab in our DFT code, with a search for lower electronic states, 2 runs (92 to 94 atoms): 50 to 80 s each on 16 vCPUs (AMD EPYC).", "RPBE single point on a slab in our DFT code, with a search for lower electronic states, 2 runs (92 to 94 atoms): 33 to 115 s each on 16 vCPUs (AMD EPYC, Intel Xeon).", "rev-vdW-DF2 force constants of an adsorbate by finite differences in our DFT code (94 atoms): 235 s on 16 vCPUs (AMD EPYC)."]}